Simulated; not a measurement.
{"material": "amorphous Ge₁₁Te₇₁Se₁₈", "nominal_atomic_percent": {"Ge": 11.0, "Se": 18.0, "Te": 71.0}, "how_its_cells_were_made": "A learned potential (a NEP) cooled 6 melts of about 100 atoms (starting temperature 1200 K) at 0.7 K/ps, under 0.3 GPa, and another, PET-MAD, annealed them. VASP, in r²SCAN+rVV10 without spin, then relaxed each glass's atoms and volume at 0 K. The melts were cooled under a load, which was chosen to bring six trial glasses near their measured densities. So fast a quench leaves more disorder than a real glass has, and the composition may really crystallise or unmix.", "cell": "Number 4 of 6. One cell's values scatter about the glass's.", "atoms_in_the_cell": {"Ge": 11, "Se": 18, "Te": 71}, "structure": {"method": "A learned potential's quench, last relaxed in r²SCAN+rVV10 by our DFT code.", "cubic_cell_side_angstrom": 15.185, "positions_angstrom": {"Ge": [[3.36, 11.4, 3.61], [4.71, 2.82, 2.3], [14.83, 15.05, 10.39], [1.71, 1.43, 0.55], [5.68, 2.45, 11.89], [3.13, 13.54, 6.57], [13.52, 11.79, 11.02], [8.83, 2.49, 13.87], [0.45, 0.89, 7.54], [7.74, 1.22, 3.24], [0.74, 13.26, 2.18]], "Se": [[1.47, 15.0, 5.71], [2.42, 15.07, 2.21], [7.54, 14.86, 5.02], [6.0, 0.94, 1.66], [13.8, 14.67, 8.26], [8.89, 0.33, 14.86], [3.33, 3.22, 0.44], [9.73, 2.33, 11.73], [1.55, 1.09, 9.64], [4.51, 13.19, 4.67], [7.72, 3.35, 4.38], [4.13, 3.75, 10.59], [6.66, 3.58, 13.75], [8.29, 13.15, 9.43], [0.07, 3.09, 6.78], [0.31, 13.04, 11.45], [4.15, 9.43, 4.74], [1.03, 11.71, 4.02]], "Te": [[12.31, 9.17, 5.27], [11.51, 13.5, 11.45], [8.33, 10.73, 8.59], [6.83, 7.87, 6.99], [10.56, 14.19, 8.96], [10.5, 12.96, 5.19], [11.01, 8.15, 13.46], [13.55, 14.23, 2.76], [11.76, 12.52, 14.78], [7.25, 8.61, 12.36], [11.22, 1.07, 4.98], [9.95, 4.19, 7.94], [1.62, 9.43, 10.83], [1.01, 11.79, 0.09], [6.58, 12.52, 2.04], [1.95, 7.86, 1.3], [12.52, 4.01, 8.87], [3.92, 11.75, 1.1], [13.72, 9.87, 12.72], [6.64, 4.59, 2.16], [13.14, 12.29, 5.16], [3.88, 7.9, 10.39], [14.56, 2.45, 0.91], [14.92, 2.78, 4.15], [9.74, 6.91, 9.57], [14.88, 7.38, 11.13], [10.2, 12.84, 2.33], [13.55, 6.53, 14.9], [10.27, 4.14, 0.08], [6.03, 5.63, 8.35], [5.35, 6.89, 3.15], [1.97, 8.69, 6.03], [5.37, 7.02, 14.22], [4.86, 12.93, 10.78], [14.49, 7.18, 7.09], [7.6, 1.78, 10.19], [5.17, 14.43, 8.0], [9.67, 9.5, 10.93], [2.18, 11.52, 7.95], [4.8, 11.56, 13.22], [14.53, 3.57, 12.24], [7.59, 5.76, 10.83], [0.55, 5.6, 9.07], [2.89, 8.39, 13.97], [1.92, 0.59, 13.24], [8.39, 7.04, 4.85], [8.95, 6.29, 13.9], [12.69, 8.57, 8.85], [13.16, 1.14, 11.98], [12.28, 3.54, 4.13], [3.4, 2.54, 4.55], [13.48, 11.16, 8.45], [10.96, 6.66, 5.78], [3.66, 5.02, 5.67], [12.35, 5.1, 11.46], [3.12, 5.7, 12.07], [4.63, 0.25, 12.99], [7.62, 10.38, 3.35], [1.35, 6.3, 4.65], [10.55, 10.06, 2.01], [7.38, 10.95, 14.0], [13.24, 14.93, 15.16], [5.67, 1.92, 7.8], [14.11, 8.43, 3.27], [0.71, 5.4, 0.75], [13.26, 10.66, 1.08], [6.63, 8.51, 1.22], [4.82, 10.91, 8.74], [12.24, 6.68, 2.14], [8.6, 1.53, 6.56], [10.05, 0.93, 1.97]]}}, "density": {"method": "The volume that VASP's r²SCAN+rVV10 gave after the learned potential's quench.", "known_error": "It was about 4% under the measured density in 32 chalcogenide glasses and films.", "g_per_cm3": 5.35}, "thermal_conductivity": {"method": "Calculated by the harmonic theory of Allen and Feldman, in r²SCAN+rVV10 without spin, by our plane-wave PAW DFT code. That relaxed the cell's atoms again at its volume, to 0.003 eV/Å, and found its force constants by perturbation theory, at 300 eV and Γ. They were interpolated to 4×4×4 wavevectors. The long-ranged forces of the Born charges are left out in this cell, where the filled and empty levels at that k-point, which may be a defect's, lie within 0.5 eV, and the levels there are smeared by 0.05 eV. A mode's diffusivity sums its couplings to the others by the heat flux, and we gave that sum's delta function a Gaussian's standard deviation of 0.27 meV, which is four spacings of the lower half of the modes. The modes have Bose–Einstein statistics, and the structure is frozen at every temperature. Anharmonicity, the long free paths of sound waves, any electrons' heat and a film's interfaces are left out.", "known_error": "It usually reads low, and it failed its check on changes. For about 35 chalcogenide glasses and films at room temperature, it gave a median of about 0.75 of the measured value, and 0.6 to 1.15 for eight in ten. Most bulk selenides read about 0.7, as did Ge₂Sb₂Te₅, the best-measured film, while one laboratory's films and two Te-rich glasses mostly read high. It followed the changes among bulk Ge–Ga–Se glasses, but among like tellurides it did worse than assuming none. Other temperatures are unchecked, and many such glasses soften or crystallise below 600 K.", "at_300_k_w_per_m_k": 0.133, "along_x_y_and_z_at_300_k_w_per_m_k": [0.126, 0.131, 0.142], "by_temperature_w_per_m_k": {"100 K": 0.126, "150 K": 0.13, "200 K": 0.132, "250 K": 0.133, "300 K": 0.133, "400 K": 0.133, "500 K": 0.134, "600 K": 0.134}}, "run_times": ["r²SCAN+rVV10 relaxation, perturbation theory and Allen–Feldman sums in our DFT code (100 atoms): 3,188 s on 16 vCPUs (AMD EPYC)."]}